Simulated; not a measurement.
{"formula": "Zr3CoNiPtAl3", "space_group": "P-6", "property": "relaxed structure and formation energy", "method": {"name": "r²SCAN", "program": "dft", "known_error": "On magnetic metals in our tests, it missed measured formation enthalpies by 0.08 eV per atom and volumes by 2% on average. Its competing phases and elements may have used any of our builds. Put on one zero, their energies agreed within 0.13 meV per atom in nine of ten, but about one magnetic run in fifty ended in another state."}, "notes": ["A learned potential took the relaxation's first steps, and DFT finished it. No distortion of lower symmetry was looked for, except any that an order of spins or orbitals brings, so the crystal may be unstable against one.", "The values with spin–orbit coupling rest on a further run, with no atom moved and the spins started along c. All the others leave it out.", "The hull is built from a list of measured and predicted phases of these elements, in the same method. Most of those were relaxed by a learned potential and then loosely by DFT, which in a few left the potential's cell as it was.", "In our tests the cohesive energies of 22 transition metals missed by 0.4 eV per atom on average, and a compound carries its elements' errors in proportion.", "The states at the Fermi level are averaged over about 0.1 eV.", "Our list of phases has no other structure of this formula, so none was compared.", "r²SCAN puts the magnetic metals Cr, Fe and Co too low in energy beside many of their compounds, so one that has been made can seem unstable, most of all where that element is among its competing phases. In our tests, the formation energies of CoSb, Co₂P, Zr₂Co, HfCo₂, FeGe, FeSi and Cr₃Si lay about 0.1 to 0.2 eV per atom above measured ones, but those of Pt's alloys with Cr or Fe (CrPt₃, FePt, FePt₃ and Fe₃Pt) lay about as far below.", "r²SCAN can give a metal moments that are too large, or that the real one lacks, and can choose the wrong order."], "caution": "Some of these results are doubtful; see the notes after them.", "values": {"formation_energy_eV_per_atom": -0.794, "energy_above_hull_meV_per_atom": 0, "cohesive_energy_eV_per_atom": 5.56, "band_gap_eV": 0.0, "states_at_fermi_level_per_eV_per_atom": 0.44, "unenhanced_sommerfeld_coefficient_mJ_per_K2_per_mol_of_atoms": 1.04, "density_g_per_cm3": 7.51, "volume_Å3_per_atom": 16.4, "magnetic_order": "antiferromagnetic", "kind_of_order_is_decided_in_this_method": false, "net_moment_μB_per_formula_unit": 0.0, "formation_energy_with_spin_orbit_eV_per_atom": -0.794, "band_gap_with_spin_orbit_eV": 0.0, "states_at_fermi_level_with_spin_orbit_per_eV_per_atom": 0.44, "dimensions_of_bonding": 3, "is_polar": false, "nearest_neighbours_Å": {"Ni–Al": 2.44, "Zr–Co": 2.66, "Pt–Al": 2.7}, "neighbours": {"Zr": "2 Co at 2.66 Å, 2 Pt at 2.83 Å, 1 Ni at 2.87 Å, 6 Al (4 at 2.99 and 2 at 3.08 Å) and 4 Zr (2 at 3.43 and 2 at 3.53 Å)", "Co": "6 Zr at 2.66 Å and 3 Al at 2.72 Å", "Ni": "6 Al at 2.44 Å and 3 Zr at 2.87 Å", "Pt": "3 Al at 2.70 Å and 6 Zr at 2.83 Å", "Al": "2 Ni at 2.44 Å (89° apart), 1 Pt at 2.70 Å, 1 Co at 2.72 Å, 6 Zr (4 at 2.99 and 2 at 3.08 Å) and 2 Al at 3.02 Å"}, "shortest_distances_of_other_pairs_Å": {"Co–Co": 3.43, "Ni–Ni": 3.43, "Pt–Pt": 3.43}, "lowest_mixture_of_other_formulas": [{"formula": "Zr3Co2NiAl3", "space_group": "P-62m", "share_of_atoms": 0.5, "formation_energy_eV_per_atom": -0.588, "structure_is_from": "OQMD"}, {"formula": "Zr3NiPt2Al3", "space_group": "P-62m", "share_of_atoms": 0.5, "formation_energy_eV_per_atom": -0.984, "structure_is_from": "OQMD"}], "energy_above_that_mixture_meV_per_atom": -8}, "structure": {"cell": {"a": 7.054, "c": 3.425}, "sites": [["Zr", "3j", 0.3152, 0.0637, 0], ["Co", "1b", 0, 0, 0.5], ["Ni", "1c", "1/3", "2/3", 0], ["Pt", "1f", "2/3", "1/3", 0.5], ["Al", "3k", 0.0851, 0.6645, 0.5]], "relaxed_in": "r²SCAN", "before_relaxation": {"source": "a calculated one from the Open Quantum Materials Database", "space_group": "P-6", "cell": {"a": 7.075, "c": 3.466}, "sites": [["Zr", "3j", 0.3134, 0.064, 0], ["Co", "1b", 0, 0, 0.5], ["Ni", "1c", "1/3", "2/3", 0], ["Pt", "1f", "2/3", "1/3", 0.5], ["Al", "3k", 0.0829, 0.6644, 0.5]]}}, "notes_on_the_results": {"notes": ["The formation energy is relative to ω-Zr (lower in r²SCAN than its usual form), ferromagnetic fcc Co (lower in r²SCAN than its usual form), ferromagnetic fcc Ni, fcc Pt and fcc Al.", "The magnetic order is undecided, since the lowest states are too close to rank with confidence.", "In its magnetic order, a distortion shifts atoms by up to 0.02 Å, which is averaged out in the structure that is given."]}, "run_times": {"relaxation_and_ground_state": ["The learned potential PET-OMat, first guess at the structure, which DFT may not use (9 atoms): 11 s on 4 vCPUs (AMD EPYC).", "r²SCAN single point, 7 runs (9 atoms): from 9 s (250 k-points, light settings) to 33 s (768 k-points) on 4 vCPUs (AMD EPYC), summing to 2.8 min.", "r²SCAN single point, 11 runs (spin-polarised): from 15 s (9 atoms, 735 k-points) to 2.4 min (36 atoms, 120 k-points, light settings) on 16 vCPUs (AMD EPYC), summing to 11 min.", "r²SCAN relaxation, 7 runs: from 9 s (9 atoms, 297 k-points, 5 steps) to 2.7 min (36 atoms, 192 k-points, spin-polarised, 5 steps) on 16 vCPUs (AMD EPYC), summing to 7.3 min.", "r²SCAN single point (18 atoms, 5×5×5 k-mesh, spin-polarised, light settings): 30 s on 16 vCPUs (AMD EPYC).", "r²SCAN single point with band energies (36 atoms, 192 k-points, bands at 78 k-points, spin-polarised): 2.6 min on 16 vCPUs (AMD EPYC).", "r²SCAN single point with density of states (36 atoms, 48 k-points, 384-point k-mesh for the density of states, spin-polarised): 70 s on 16 vCPUs (AMD EPYC).", "r²SCAN+SOC single point with density of states (36 atoms, 48 k-points, 384-point k-mesh for the density of states): 2.7 min on 16 vCPUs (AMD EPYC).", "Together these used 7.0 vCPU-hours."]}}